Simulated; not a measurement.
{"formula": "Rb3Pm2HoSe6", "space_group": "C2/m", "property": "refractive index and optical absorption", "method": {"name": "r²SCAN+rVV10 by independent particles, moved to HSE06's gap, without excitons, local fields, phonons or spin–orbit coupling", "program": "our DFT code", "known_error": "We have no test with 4f electrons held in the core, and in our tests on 54 other crystals with direct gaps over 1.2 eV, it missed the refractive index measured below the gap by 3% on average."}, "notes": ["The 4f electrons of Pm and Ho are held in the core, so every transition from or to them is missing, and the real crystal can absorb light below these onsets.", "The onsets share the error of HSE06's gap. In our tests on six semiconductors with 4f electrons in the core, HSE06's gap was narrower than the measured one, mostly an edge of absorption, by 0.35 eV on average and by up to 0.6.", "Coordinates of k are in the reciprocal axes of the conventional cell.", "The remaining notes are on the crystal's structure and ground state.", "Pm and Ho are calculated as trivalent, with their 4f electrons held in the core, so those moments and levels are left out. Their PAW files are pslibrary's, regenerated with an added f projector that was set by agreement with VASP.", "The gap in r²SCAN+rVV10 is usually too narrow, but the 4f levels that are left out, above all Pr's and Tb's, can really lie inside a wide gap, and make the real one narrower still."], "structure": {"cell": {"a": 7.378, "b": 12.78, "c": 8.278, "beta": 107.29}, "sites": [["Rb", "2a", 0, 0, 0], ["Rb", "4g", 0, 0.3315, 0], ["Pm", "4h", 0, 0.1665, 0.5], ["Ho", "2d", 0, 0.5, 0.5], ["Se", "4i", 0.2414, 0, 0.7008], ["Se", "8j", 0.2294, 0.3372, 0.7001]], "relaxed_in": "r²SCAN+rVV10", "starting_structure": "a calculated one from the Alexandria database"}, "values": {"refractive_index_at_long_wavelengths": 2.27, "electronic_permittivity": 5.17, "refractive_index_at_589_nm": 2.42, "refractive_index_at_589_nm_by_polarisation": {"perpendicular to the ab plane": 2.31, "along b": 2.48, "along a": 2.48}, "birefringence_at_long_wavelengths": 0.117, "birefringence_at_589_nm": 0.164, "abbe_number": 10, "onset_of_direct_absorption_at_1_per_μm_eV": 3.33, "onset_above_band_gap_eV": 0.66, "onset_of_direct_absorption_at_10_per_μm_eV": 3.44, "direct_absorption_at_589_nm_per_μm": 0, "efficiency_of_an_ideal_solar_cell_0.5_μm_thick_by_direct_absorption_percent": 1.7}, "ground_state": {"method": "r²SCAN+rVV10", "program": "our DFT code", "energy_above_hull_meV_per_atom": 2, "magnetic_order_without_4f_moments": "none"}, "notes_on_the_results": {"notes": ["Every transition is moved up by 0.52 eV, which makes the least direct gap 3.13 eV, as in HSE06. The band gap in HSE06 is 2.67 eV, and without phonons nothing is absorbed between the two.", "The transition across r²SCAN+rVV10's least direct gap, at a point near k = (0.5, 0.39, −0.47), is forbidden or nearly so: its Kane energy 2|p|²/m is under 0.01 eV. The first transition at that point whose mean Kane energy is 1 eV or more lies 0.25 eV higher.", "The polarisations' onsets lie close together: their spread, from where one reaches 1 per μm to where all do, is 0.06 eV.", "Up to 10 eV, the mean ε₂, smoothed by 0.1 eV, has peaks of 8.3 at 4.0 eV and 7.9 at 6.6 eV.", "Sunlight (AM1.5G) offers 4.3 mA/cm² above the band gap of 2.67 eV, of which a film 500 nm thick on a mirror, with no reflection at its front, absorbs 0.8 by direct transitions. With only the radiative loss of a perfect absorber with that gap, a film's efficiency would be 1.7%. With so indirect a gap a real film also absorbs with a phonon's help, as silicon does, and could be far more efficient."]}, "run_times": {"this_property": ["Our DFT code, HSE06 single point with band energies (12 atoms, 3×3×3 k-mesh, bands at 6 k-points): 4.7 min on 16 vCPUs (Intel Xeon).", "Our DFT code, r²SCAN+rVV10 single point with independent-particle optics (12 atoms, 48 k-points, 159 bands, k·p interpolation between the k-points): 2.1 min on 4 vCPUs (Intel Xeon).", "Our DFT code, r²SCAN+rVV10 single point with independent-particle optics (12 atoms, 48 k-points, 1 k-point for the optics, 43 empty bands): 49 s on 4 vCPUs (Intel Xeon).", "Together these used 87 vCPU-minutes."]}}